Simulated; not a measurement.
{"formula": "PbYCuSe3", "space_group": "Cmcm", "property": "Bader charges", "method": {"name": "r²SCAN, with Bader's analysis of the density", "program": "our DFT code", "known_error": "In our tests on over 100 crystals, our DFT code's and VASP's mean charges of an element differed by 0.01 e in the median, and by about 0.3 e at most, in perchlorates, where our DFT code's match a calculation with all the electrons."}, "notes": ["A Bader charge is not an oxidation state: in a salt it's usually smaller, and in an alloy it also counts how the atoms share the space.", "Our own script averages the atoms' charges, and gives any maximum of the density on a bond between two like atoms of a non-metal or metalloid to those atoms.", "The values leave out spin–orbit coupling.", "The remaining notes are on the crystal's structure and ground state.", "r²SCAN puts Cu's and Ag's filled d levels too high, so such a compound's gap is typically 0.6 to 1.1 eV too narrow, and can close.", "With spin–orbit coupling a gap in r²SCAN is usually too narrow, so it needn't be nearer the real one than the gap without."], "structure": {"cell": {"a": 4.054, "b": 13.547, "c": 10.615}, "sites": [["Pb", "4c", 0, 0.2425, 0.25], ["Y", "4a", 0, 0, 0], ["Cu", "4c", 0, 0.5301, 0.25], ["Se", "4c", 0, 0.9211, 0.25], ["Se", "8f", 0, 0.3603, 0.5674]], "relaxed_in": "r²SCAN", "starting_structure": "a calculated one, made by putting other elements into a structure from the Materials Project or the Crystallography Open Database and relaxing it with the learned potential PET-OMat"}, "values": {"mean_charges_e": {"Pb": 1.07, "Y": 1.93, "Cu": 0.29, "Se": -1.1}, "mean_basin_volumes_Å3": {"Pb": 24.9, "Y": 14.9, "Cu": 14.3, "Se": 30.6}}, "ground_state": {"method": "r²SCAN", "program": "our DFT code", "energy_above_hull_meV_per_atom": 0, "magnetic_order": "none"}, "run_times": {"this_property": ["Our DFT code, r²SCAN single point with Bader charges (12 atoms, 144 k-points): 38 s on 4 vCPUs (Intel Xeon)."]}}